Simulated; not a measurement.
{"film": "amorphous In–Ga–Sn oxide (In:Ga:Sn = 4:1:1)", "defect": "an oxygen vacancy", "series": "Oxygen vacancies in amorphous In–Ga–Sn oxide (In:Ga:Sn = 4:1:1), from site to site", "method": "Plane-wave PAW DFT in our DFT code, at the one k-point (¼, ¼, ¼) and at the film's own fixed lattice. r²SCAN found the structures, with the middle of a smooth cutoff at 330 eV in the searches and then at 540 eV. HSE06, DD-PBE0 and HISS are single points at those structures, at 510 eV. DD-PBE0 has 1/ε∞ = 0.254 of exact exchange, by the film's calculated ε∞, and HISS is a double range-separated hybrid. An even number of electrons was relaxed without spin, and then tested for a lower magnetic state in r²SCAN, but in the hybrids only at saddles with a narrow gap. \"HSE06, relaxed\" is no single point, but has each structure converged again in HSE06. At each charge DFT relaxed starting structures about the site, and for a full shell that stayed there a learned potential proposed more. The lowest form at the site was taken, which needn't be the lowest in the cell. Where hops were searched, it then settled, step by step, into any lower minimum that it reaches with its electrons kept, either over less than 0.2 eV or, if that minimum is no hop away, by a way no higher than its lowest hop. Values are for the settled form unless they say otherwise. A vacancy lies at that O site of the perfect film which is left over when all O are matched to those by the least movement, so it can move while trapped electrons stay on some of the same metals. An ionised one often settles at another site, and its main level then includes that move. Annealing, which wasn't done, would let an ionised one find lower sites and the glass close up further about it, and so raise its levels. Where no other start held two electrons, some moved metals or an O by 1 to 3 Å to make room for them, and how fast such a form arises is unknown. A formation energy has the Fermi level at the conduction edge, counts O from ½O₂ and H from ½H₂ at rest, and has Kumagai and Oba's correction for a charge's images. A level (q/q′) is the Fermi level at which those charges tie. Levels are counted from the same method's conduction edge in the perfect cell, with its atoms at rest, so a negative one is in the gap and a positive one in the band. That edge is at Γ, from a 2×2×2 mesh. Electrons that spread over more than a quarter of the atoms are the band's, and give no value. Atoms' shares and charges, lengths and harmonic wavenumbers are r²SCAN's. A free energy adds the ideal gas and three modes for each atom that comes or goes, and no other change in the film's vibrations or edges. To see whether the glass itself had relaxed, each full shell's form was undone, with any missing O put back in the best of up to 25 holes. A form one hop away wasn't, and may include such a gain. It's the end of one of the lowest few hops, and others may end lower. A metal counts as bonded to O and to H within 2.65 and 2.45 Å for In, 2.35 and 2.2 Å for Ga and 2.6 and 2.35 Å for Sn. A bond to O is broken or made if it passes that by 0.15 Å on both sides. Coordinates are in Å from the O, the vacant site, the H or the middle of two H.", "film's_making": "The film is modelled by 6 cubic and periodic cells of 155 atoms, with no surface and no hydrogen of their own. They're fully oxidised (In at +3, Ga at +3, Sn at +4), so no cation dopes them, and they have no carriers. A learned potential cooled each from a melt, at 30 K/ps from 1,900 to 700 K, at no pressure. Its cations began mixed at random, and cells so small can't show whether they would separate. r²SCAN relaxed the cells to zero pressure, though a cube keeps a shear stress, mostly of 1 to 2 GPa, and aged them: it put a vacancy (neutral, and +2) or a proton at each O, or a hydride beside each metal atom, relaxed, undid that and relaxed again, and kept forms that were over 0.04 eV lower with no O–O or metal–metal bond. A wider search can still find lower ones. A sputtered or ALD film isn't made so, and its structure may differ.", "known_errors": "A random sample of defects was repeated, across some tens of amorphous oxides of In or Sn with various other cations. At the same structures, 34 r²SCAN levels differed in VASP by 0.03 eV, and 70 formation energies by 0.05 (root mean squares; 2 and 4% of the gap). From each method's conduction edge, 136 levels lay on average 0.53 eV higher in r²SCAN than in the RPA with G₀W₀'s edge, and 0.38 higher in HSE06 (20 and 14% of G₀W₀'s gap). DD-PBE0's and HISS's differed from the RPA's by 2 and 4% of it (root mean squares), though their gaps are 19 and 23% wider. None of those was a one-electron level, or that of a hydroxyl's own search. The following tests are of the same methods in amorphous In–Ga–Zn oxides, and not in this film. At 34 sites r²SCAN's search was repeated with twice the effort and another seed. Of their 60 forms, 49 kept their energy within 0.05 eV. Seven came out lower, by up to 0.4 eV (about 30% of r²SCAN's gap), and four higher, by up to 0.75. Forms in five compositions were relaxed again in cells eight times as large, in r²SCAN at the lower cutoff and with no new search. Some bare vacancies then gave their electrons to the band, and fell by 0.4 to 1.5 eV (30% of r²SCAN's gap or more), so the small cell can hold forms that a film wouldn't. They were all three neutral ones whose filled level lay within 0.3 eV of the conduction edge, three of 13 from there to 0.7, and seven of nine at +1 within 0.6, but none of 13 deeper forms. With electrons kept at the defect, 39 levels moved by 0.05 eV (root mean square; 4% of that gap), and 81 formation energies by 0.06, but 20 others, in which more than five atoms move over 0.5 Å, by 0.18 (15%). Where the ionised vacancy barely stays at its site, how far it settles depends on the search. ", "lab_check": "Nothing that this method gives for defects in this film has been checked against measurements. Against six measured amorphous oxides with Sn or Mg, HSE06's gaps were on average 31% too narrow, and HISS's and DD-PBE0's 12 and 15% off (root mean squares). What follows is of the same method in oxides of In, Ga and Zn alone. We found no measured thermodynamic level or formation energy of this defect in an amorphous film, so those and their trends with composition are unchecked. In crystalline ZnO, each method makes the vacancy deep, with no stable +1 charge, as is observed. Its filled level's depth there was 32% (1.0 eV) less than its absorption peak's energy in HSE06, which misses our bar of 0.8 eV, and 9 to 11% less in DD-PBE0 and HISS. With no bar set, 53 neutral vacancies' filled levels in amorphous InGaZnO₄ were compared with the mean optical depths of states in two sorts of transistor, which were put down to vacancies only by comparison with DFT. On average HSE06's were 17 and 31% too shallow, DD-PBE0's 36 and 13% too deep, and HISS's within 15%. HSE06's gap of amorphous InGaZnO₄ is 21% under measured ones, and DD-PBE0's and HISS's are 8 to 9% over.", "cell": {"atoms": "In40 Ga10 Sn10 O95", "side_Å": 12.74, "film's_density_g/cm³": 6.61}, "site": "cell 2, site 96 (In2Ga), an O that was chosen at random, apart from its cell's others", "that_O_in_the_perfect_film": {"its_metals_(and_how_many_O_each_has)": "Ga at 1.86 Å (4 O), In at 2.03 Å (5 O), In at 2.07 Å (5 O)", "Bader_charge_e": -1.29, "electron's_potential_energy_over_the_mean_at_O_eV": -0.34, "atoms_within_3.5_Å_xyz": "O 0.00 0.00 0.00; Ga 0.13 0.71 -1.72; In 0.31 -1.98 0.35; In -0.76 1.36 1.36; O -0.29 2.47 -1.40; O -2.53 1.35 0.32; O 1.28 2.34 1.26; O 1.89 -2.10 -0.93; Ga 2.70 -0.39 -1.23; O 1.39 -0.21 -2.66; O -1.41 0.35 -2.75; O -0.94 -2.45 -1.70; O 2.45 1.62 -1.21; O 3.13 0.00 0.64; O 1.53 -2.02 2.09; O -1.22 0.28 3.23"}, "cell's_gap_eV": {"r²SCAN": 1.25, "HSE06": 2.23, "DD-PBE0": 2.96, "HISS": 3.17, "HSE06, relaxed": 2.31}, "calculated_static_permittivity_in_the_correction": 15.8, "charges": [{"charge": "+2", "starting_structures": "29, of which 8 went to another place or bonding", "film's_change": {"furthest_move": "O by 1.57 Å", "move_over_0.5_Å": "3 O and 1 Ga", "bonds_broken": "4 In–O", "bonds_made": "3 In–O and 1 Ga–O"}, "atoms_within_3.5_Å_xyz": "In -0.67 1.52 1.02; In 0.24 -1.86 0.82; O -0.38 -0.26 2.02; O -0.33 2.22 -1.05; Ga 0.30 1.07 -2.36; O 1.62 -1.96 -0.70; O -2.54 1.23 0.31; Ga 2.61 -0.42 -1.21; O 1.33 2.34 1.21; O 1.39 -0.35 -2.71; O 3.03 0.00 0.68; O 2.36 1.58 -1.28; O -1.42 0.34 -2.76; O -1.02 -2.49 -1.77", "formation_energy_eV": {"r²SCAN": 3.53, "HSE06": 3.4, "DD-PBE0": 4.06, "HISS": 4.32, "HSE06, relaxed": 3.54}, "of_which_the_images'_correction_in_r²SCAN_eV": 0.3, "a_lower_form_one_hop_away": {"hop": "the vacancy moves", "barrier_in_r²SCAN_eV": 0.67, "formation_energy_eV": {"r²SCAN": 2.31, "HSE06": 2.28, "DD-PBE0": 2.95, "HISS": 3.26, "HSE06, relaxed": 2.41}}}, {"charge": "+1", "starting_structures": "2, of which 1 gave electrons to the conduction band", "trapped_electrons": {"of_the_highest_filled_level": "In with 4 O has 25% (and gains 0.42 e), In with 5 O has 14% (and gains 0.25 e)", "closest_of_those_metals": "In–In at 3.34 Å, against 3.65 in the perfect film"}, "film's_change": {"furthest_move": "Ga by 0.74 Å", "move_over_0.5_Å": "1 Ga and 1 O", "bonds_broken": "2 In–O", "bonds_made": "1 In–O and 1 Ga–O"}, "trapped_electrons'_Kohn–Sham_level_eV": {"r²SCAN": -0.94, "HSE06": -1.49, "DD-PBE0": -2.19, "HISS": -2.13, "HSE06, relaxed": -1.45}, "formation_energy_eV": {"r²SCAN": 3.51, "HSE06": 3.53, "DD-PBE0": 3.88, "HISS": 4.33, "HSE06, relaxed": 3.58}, "of_which_the_images'_correction_in_r²SCAN_eV": 0.08}, {"charge": "0", "starting_structures": "31, of which 4 trapped their charge elsewhere in the film", "trapped_electrons": {"of_the_highest_filled_level": "In with 3 O has 19% (and gains 0.60 e), In with 4 O has 16% (and gains 0.53 e)", "closest_of_those_metals": "In–In at 2.91 Å, against 3.65 in the perfect film"}, "film's_change": {"furthest_move": "Ga by 0.74 Å", "move_over_0.5_Å": "1 Ga and 1 O", "bonds_broken": "2 In–O", "bonds_made": "1 In–O and 2 Ga–O"}, "atoms_within_3.5_Å_xyz": "In -0.59 1.15 1.14; In 0.17 -1.61 0.64; O -0.30 2.23 -1.04; Ga 0.43 1.09 -2.30; O 1.68 -2.01 -0.76; O -2.52 1.30 0.38; O 1.42 2.29 1.20; Ga 2.67 -0.48 -1.27; O -1.34 0.35 -2.71; O 1.42 -0.40 -2.75; O 2.36 1.55 -1.36; O 3.10 -0.02 0.59; O -1.00 -2.48 -1.73; O 1.60 -2.09 2.15", "trapped_electrons'_Kohn–Sham_level_eV": {"r²SCAN": -0.93, "HSE06": -1.55, "DD-PBE0": -2.24, "HISS": -2.14, "HSE06, relaxed": -1.69}, "formation_energy_eV": {"r²SCAN": 2.92, "HSE06": 2.63, "DD-PBE0": 2.65, "HISS": 2.97, "HSE06, relaxed": 2.65}}], "level_(+2/0)_from_the_conduction_edge_eV": {"r²SCAN": -0.31, "HSE06": -0.38, "DD-PBE0": -0.71, "HISS": -0.67, "HSE06, relaxed": -0.44}, "that_level_with_the_lower_forms_one_hop_away_eV": {"r²SCAN": 0.3, "HSE06": 0.18, "DD-PBE0": -0.15, "HISS": -0.14, "HSE06, relaxed": 0.12}, "stable_charge_at_the_conduction_edge,_before_any_hop": {"r²SCAN": "0", "HSE06": "0", "DD-PBE0": "0", "HISS": "0", "HSE06, relaxed": "0"}, "those_methods_agree_on_it": true, "levels_with_every_charge_at_the_chosen_site_eV": {"(+2/+1)": {"r²SCAN": -0.02, "HSE06": 0.13, "DD-PBE0": -0.19, "HISS": 0.02, "HSE06, relaxed": 0.04}, "(+1/0)": {"r²SCAN": -0.59, "HSE06": -0.89, "DD-PBE0": -1.23, "HISS": -1.36, "HSE06, relaxed": -0.92}}, "correlation_energy_U_there,_the_second_electron's_level_less_the_first's_eV": {"r²SCAN": -0.57, "HSE06": -1.02, "DD-PBE0": -1.04, "HISS": -1.37, "HSE06, relaxed": -0.96}, "notes": ["In r²SCAN, HSE06 and relaxed HSE06, the other charge is the stable one after that hop."], "note_on_the_runs": "A run of rough relaxations has up to four, with the time of all and the steps of the longest.", "run_times": ["rough r²SCAN relaxations of a search, in our DFT code, 27 runs (154 to 155 atoms): 55 to 2,319 s each on 4 vCPUs (AMD EPYC, Intel Xeon).", "relaxations with a learned potential, and not DFT, 2 runs (154 atoms): 5 s each on one shared H100.", "r²SCAN relaxation and single point, in our DFT code, 4 runs (154 to 155 atoms): 311 to 1,259 s each on 8 vCPUs (Intel Xeon).", "single points in HSE06, DD-PBE0, HISS, with the search for lower states, in our DFT code, 4 runs (154 to 155 atoms): 40 to 145 s each on one H100.", "HSE06 relaxation and single point, in our DFT code, 4 runs (154 to 155 atoms): 22 to 61 s each on one H100.", "the molecule O₂ in each method, in our DFT code (2 atoms): 59 s on one H200.", "r²SCAN force constants by finite differences, in our DFT code (155 atoms): 511 s on 8 vCPUs (Intel Xeon).", "single points in r²SCAN, HSE06, DD-PBE0, HISS, with the search for lower states, in our DFT code (155 atoms): 131 s on one H100.", "single points in HSE06, with the search for lower states, in our DFT code (155 atoms): 38 s on one H100."]}